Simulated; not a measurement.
{"formula": "Nb2Te4O13", "space_group": "P-1", "property": "elastic stiffness", "method": {"name": "r²SCAN, from the stresses under strains of about 1% with the atoms relaxed, at 0 K", "program": "dft", "known_error": "In our tests of r²SCAN on semiconductors and insulators without moments, the bulk modulus was typically 6% from the measured one (167 crystals), and the shear modulus 4%, mostly too high (57)."}, "notes": ["The constants are the independent ones, in Voigt's notation, with x along a and y in the plane of a and b.", "The first three moduli are a polycrystal's, as Hill's means of Reuss's and Voigt's bounds, and they give the sound speeds and the Debye temperature. The hydrostatic bulk modulus is a single crystal's, in the limit of zero pressure. The minimum conductivity is Cahill's estimate of what vibrations alone would carry in the same solid fully disordered, at high temperature, and isn't the crystal's.", "An elastically stable crystal can still have unstable vibrations.", "The values leave out spin–orbit coupling.", "The remaining notes are on the crystal's structure and ground state.", "In a wide-gap oxide of Ti, V, Nb, Ta, Mo or W, the gap in r²SCAN is typically 0 to 15% below the measured edge of absorption, by our tests."], "values": {"bulk_modulus_GPa": 44.2, "shear_modulus_GPa": 35.7, "young_modulus_GPa": 84.4, "poisson_ratio": 0.18, "elastically_stable": true, "elastic_constants_GPa": {"C11": 141, "C12": 5.5, "C13": 13.4, "C22": 92.8, "C23": 26.1, "C33": 85.0, "C44": 43.5, "C55": 37.8, "C66": 24.1, "C14": 1.2, "C15": 8.3, "C16": 3.4, "C24": -12.5, "C25": 1.6, "C26": 7.0, "C34": -3.1, "C35": 7.1, "C36": -0.2, "C45": -0.6, "C46": 0.3, "C56": 10.8}, "density_g_per_cm3": 5.37, "hydrostatic_bulk_modulus_GPa": 43.0, "bulk_modulus_bounds_GPa": [43.0, 45.4], "shear_modulus_bounds_GPa": [32.1, 39.3], "universal_anisotropy_index": 1.2, "bulk_over_shear_modulus": 1.24, "young_moduli_along_x_y_z_GPa": [137, 79.1, 74.9], "linear_compressibilities_along_x_y_z_per_TPa": [6.14, 8.63, 8.47], "longitudinal_sound_speed_km_per_s": 4.14, "transverse_sound_speed_km_per_s": 2.58, "mean_sound_speed_km_per_s": 2.84, "debye_temperature_K": 345, "minimum_lattice_thermal_conductivity_W_per_m_K": 0.86}, "structure": {"cell": {"a": 7.586, "b": 12.783, "c": 12.829, "alpha": 115.98, "beta": 90.2, "gamma": 90.25}, "sites": [["Nb", "2i", 0.1051, 0.2815, 0.4652], ["Nb", "2i", 0.1426, 0.7991, 0.9626], ["Nb", "2i", 0.3577, 0.2076, 0.0486], ["Nb", "2i", 0.3943, 0.7028, 0.5269], ["Te", "2i", 0.0505, 0.2353, 0.7122], ["Te", "2i", 0.1223, 0.4677, 0.2988], ["Te", "2i", 0.1281, 0.9859, 0.7988], ["Te", "2i", 0.2006, 0.5469, 0.0101], ["Te", "2i", 0.2875, 0.9468, 0.4813], ["Te", "2i", 0.3747, 0.5523, 0.724], ["Te", "2i", 0.3786, 0.0504, 0.2412], ["Te", "2i", 0.473, 0.2675, 0.8097], ["O", "2i", 0.0397, 0.5098, 0.1004], ["O", "2i", 0.0579, 0.424, 0.6212], ["O", "2i", 0.0631, 0.9286, 0.1102], ["O", "2i", 0.1056, 0.3826, 0.3856], ["O", "2i", 0.1125, 0.8791, 0.8687], ["O", "2i", 0.1255, 0.8994, 0.3511], ["O", "2i", 0.1258, 0.2454, 0.0712], ["O", "2i", 0.1281, 0.7536, 0.561], ["O", "2i", 0.1345, 0.1909, 0.5587], ["O", "2i", 0.1343, 0.7029, 0.0576], ["O", "2i", 0.1891, 0.1427, 0.3301], ["O", "2i", 0.1903, 0.641, 0.8234], ["O", "2i", 0.1916, 0.1393, 0.7529], ["O", "2i", 0.2911, 0.3409, 0.768], ["O", "2i", 0.3129, 0.5637, 0.3861], ["O", "2i", 0.3203, 0.0641, 0.8979], ["O", "2i", 0.3522, 0.6158, 0.6189], ["O", "2i", 0.3668, 0.1177, 0.136], ["O", "2i", 0.3731, 0.3295, 0.5016], ["O", "2i", 0.3736, 0.5991, 0.1476], ["O", "2i", 0.3811, 0.7946, 0.4333], ["O", "2i", 0.3759, 0.8316, 0.9937], ["O", "2i", 0.396, 0.3086, 0.9623], ["O", "2i", 0.4337, 0.8496, 0.6748], ["O", "2i", 0.4373, 0.3495, 0.1906], ["O", "2i", 0.4456, 0.9986, 0.4022]], "relaxed_in": "r²SCAN", "starting_structure": "a measured one from the Crystallography Open Database"}, "ground_state": {"method": "r²SCAN", "program": "dft", "energy_above_hull_meV_per_atom": 0, "magnetic_order": "none"}, "run_times": {"this_property": ["r²SCAN relaxation in a fixed cell for the elastic constants, 12 runs (76 atoms, 24 k-points): from 2.0 min (8 steps) to 8.2 min (9 steps) on 16 vCPUs, summing to 40 min.", "r²SCAN relaxation in a fixed cell for the elastic constants (76 atoms, 24 k-points, 5 steps): 6 s on one H100 GPU.", "Together these used 11 vCPU-hours and 6 s of an H100."]}}